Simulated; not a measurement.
{"formula": "C22H28MnN6O10S2", "space_group": "P-1", "property": "magnetic ground state among collinear orders", "method": {"name": "r²SCAN+rVV10", "program": "dft", "known_error": "On insulators without a U in our tests, it told rightly whether a magnet has a net moment or is an antiferromagnet in 124 of 135, missed measured ordered moments by 0.4 μB on average, and gave an order to 9 of 22 that really have none. Its competing phases and elements may have used any of our builds. Put on one zero, their energies agreed within 0.13 meV per atom in nine of ten, but about one magnetic run in fifty ended in another state."}, "notes": ["The moments are spins alone, and a site's is that within a sphere whose radius is about 0.4 of its atom's shortest bond.", "Without a U, the gap in r²SCAN+rVV10 of a compound with moments on an open d shell can be several times too narrow."], "caution": "Some of these results are doubtful; see the notes after them.", "structure": {"cell": {"a": 8.19, "b": 9.073, "c": 9.331, "alpha": 87.88, "beta": 77.31, "gamma": 78.54}, "sites": [["N", "2i", 0.0756, 0.7511, 0.0213], ["N", "2i", 0.2786, 0.6381, 0.387], ["N", "2i", 0.5024, 0.5604, 0.7296], ["H", "2i", 0.0107, 0.4646, 0.2522], ["H", "2i", 0.0728, 0.2257, 0.3543], ["H", "2i", 0.1053, 0.2649, 0.7898], ["H", "2i", 0.1128, 0.7165, 0.5439], ["H", "2i", 0.085, 0.908, 0.7085], ["H", "2i", 0.2319, 0.9814, 0.742], ["H", "2i", 0.267, 0.3344, 0.0797], ["H", "2i", 0.2677, 0.7452, 0.836], ["H", "2i", 0.2831, 0.065, 0.1082], ["H", "2i", 0.2712, 0.8485, 0.2937], ["H", "2i", 0.3483, 0.0036, 0.9395], ["H", "2i", 0.3976, 0.1215, 0.5425], ["H", "2i", 0.4732, 0.2327, 0.906], ["H", "2i", 0.4425, 0.7833, 0.5517], ["Mn", "1a", 0, 0, 0], ["C", "2i", 0.0058, 0.6735, 0.1355], ["C", "2i", 0.0714, 0.5239, 0.1592], ["C", "2i", 0.2145, 0.4509, 0.0607], ["C", "2i", 0.2131, 0.6805, 0.9269], ["C", "2i", 0.2881, 0.5303, 0.941], ["C", "2i", 0.3393, 0.7323, 0.2852], ["C", "2i", 0.3624, 0.4947, 0.373], ["C", "2i", 0.4243, 0.126, 0.3082], ["C", "2i", 0.4399, 0.4646, 0.83], ["C", "2i", 0.4287, 0.1989, 0.4521], ["C", "2i", 0.5184, 0.3131, 0.8264], ["O", "2i", 0.0498, 0.7592, 0.6403], ["O", "2i", 0.107, 0.9923, 0.7628], ["O", "2i", 0.2556, 0.0136, 0.0271], ["O", "2i", 0.2908, 0.155, 0.2592], ["O", "2i", 0.4425, 0.966, 0.7496], ["S", "2i", 0.278, 0.3716, 0.5054]], "relaxed_in": "r²SCAN+rVV10", "starting_structure": "a measured one from the Crystallography Open Database"}, "values": {"magnetic_order": "ferromagnetic", "kind_of_order_is_decided_in_this_method": false, "net_moment_μB_per_formula_unit": 5.0, "magnetisation_T": 0.088, "site_moments_μB": {"Mn": 4.26}, "list_of_orders": [{"order": "spins opposed in all of the Mn–Mn pairs at 8.19 Å, all at 9.07 Å and none at 9.33 Å", "energy_meV_per_magnetic_atom": -0.1}, {"order": "spins opposed in all of the Mn–Mn pairs at 8.19 Å, all at 9.07 Å and all at 9.33 Å", "energy_meV_per_magnetic_atom": -0.1}, {"order": "spins opposed in all of the Mn–Mn pairs at 8.19 Å, none at 9.07 Å and none at 9.33 Å", "energy_meV_per_magnetic_atom": -0.1}, {"order": "spins opposed in all of the Mn–Mn pairs at 8.19 Å, none at 9.07 Å and all at 9.33 Å", "energy_meV_per_magnetic_atom": -0.1}, {"order": "parallel spins", "energy_meV_per_magnetic_atom": 0}]}, "ground_state": {"method": "r²SCAN+rVV10", "program": "dft", "energy_above_hull_meV_per_atom": 178}, "notes_on_the_results": {"notes": ["By their coarse meshes of k-points, the list's energies can be several meV off.", "Its volume ends 5% smaller than in the measured structure from which it began. The calculation leaves out thermal and zero-point expansion.", "The magnetic order is undecided, since the lowest states are too close to rank with confidence. One of them has opposed spins and no net moment, and the values are for another. The spins lie 8.2 Å or more apart and hardly couple, so they would be paramagnetic at all but the lowest temperatures.", "No state is clearly lower than this one, of those found from eight collinear starts. The list's distances and energies, per Mn, are from rougher runs with fewer k-points, on the structure relaxed from parallel spins. With the full k-points, and relaxed only where that promised a gain, the best other state lies 0.1 meV per Mn lower. That is so slight that parallel spins are shown by convention. The list leaves out further states, from 0.0 up.", "Holding a net 1 μB per Mn in place of 5 costs 1.9 eV with no atom moved, so that wasn't relaxed. Holding a net 3 μB per Mn in place of 5 costs 1.6 eV with no atom moved, so that wasn't relaxed."]}}